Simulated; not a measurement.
{"formula": "SrFeTeO6", "space_group": "P-31c", "property": "effective masses", "method": {"name": "r²SCAN+U without spin–orbit coupling or phonons, as the bare bands' conductivity masses, averaged over each edge's carriers at 300 K", "program": "The DFT code and BoltzTraP2 26.3.1"}, "notes": ["A carrier's mass is the harmonic mean over directions.", "The distance to the next band is the least at one k-point, among the states within 0.1 eV of the edge.", "The masses are averaged over magnetic domains.", "A density-of-states mass is that of one band with both spins which would hold as many carriers.", "Spin–orbit coupling on its heavy atoms can change the masses markedly.", "The moments are held in their order, which a real crystal may have lost at 300 K. Another order, even of nearly the same energy, can halve or double a heavy mass.", "These masses can depend strongly on the U, and with the same U two codes differed by a quarter in one of our tests. Real carriers in such a crystal may hop as small polarons, which are left out.", "The remaining notes are on the crystal's structure and ground state.", "In our tests on oxides, the gap in r²SCAN with a U missed measured ones by 0.5 eV on average, and was about as often too wide as too narrow.", "r²SCAN+U can choose the wrong magnetic order, or give one to a crystal that really has none."], "caution": "Some of these results are doubtful; see the notes after them.", "values": {"electron_mass_mₑ": 1.8, "electron_masses_by_direction_mₑ": {"in the ab plane": 1.4, "along c": 3.7}, "electron_density_of_states_mass_mₑ": 1.1, "effective_density_of_conduction_states_at_300_K_per_cm3": 2.7e+19, "conduction_bottom_at": "M", "distance_to_the_next_conduction_band_of_its_spin_eV": 0.0, "distance_to_the_conduction_bottom_of_the_other_spin_eV": 1.33, "hole_mass_mₑ": 3.8, "hole_masses_by_direction_mₑ": {"in the ab plane": 3.4, "along c": 5.1}, "hole_density_of_states_mass_mₑ": 2.4, "effective_density_of_valence_states_at_300_K_per_cm3": 9.6e+19, "valence_top_at": "Γ", "distance_to_the_next_valence_band_of_its_spin_eV": 0.0, "distance_to_the_valence_top_of_the_other_spin_eV": 0.95}, "structure": {"cell": {"a": 5.146, "c": 10.799}, "sites": [["Sr", "2b", 0, 0, 0], ["Fe", "2c", "1/3", "2/3", 0.25], ["Te", "2d", "2/3", "1/3", 0.25], ["O", "12i", -0.0034, 0.379, 0.1495]], "relaxed_in": "r²SCAN+U (U = 2.5 eV on Fe)", "starting_structure": "a calculated one from the Alexandria database"}, "ground_state": {"method": "r²SCAN+U", "program": "dft", "energy_above_hull_meV_per_atom": 18, "magnetic_order": "ferromagnetic", "kind_of_order_is_decided_in_this_method": false}, "notes_on_the_results": {"notes": ["The gap of these bands, 0.36 eV, is well under HSE06's, 1.50, but HSE06 can overstate the gaps of such compounds, so either may be the nearer.", "The real crystal may be a metal, without these band edges.", "The remaining notes are on the crystal's structure and ground state.", "The magnetic order is undecided, since the lowest states are too close to rank with confidence.", "The gap depends on the order: in r²SCAN+U and on the same k-points, another state, with opposed spins and no net moment, has a gap that is 0.17 eV wider.", "A distortion to a lower symmetry strains the crystal by up to 2.6% and shifts atoms by up to 0.09 Å, which is averaged out in the structure that is given."], "on_the_method": {"known_error": "We have no test on magnets or on bands as narrow as its holes', whose masses depend strongly on the functional and the U, and whose real carriers often hop as small polarons."}}, "run_times": {"this_property": ["r²SCAN+U single point with band energies, 5 runs (18 atoms, 192 k-points, spin-polarised): from 26 s (bands at 266 k-points) to 43 s (bands at 320 k-points) on 16 vCPUs (AMD EPYC), summing to 3.0 min.", "BoltzTraP2, band interpolation and Boltzmann transport (18 atoms, 4 bands, 484 irreducible k-points): 4 s on 4 vCPUs (AMD EPYC).", "Together these used 47 vCPU-minutes."]}}